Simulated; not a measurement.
{"formula": "C4H2KN3O", "space_group": "P2_1/c", "property": "phonon spectrum", "method": {"name": "harmonic phonons by finite displacements in r²SCAN+rVV10", "program": "The DFT code for the forces and phonopy 4.13 for the dynamical matrices, with our own scripts for the force constants, their interpolation and the sums", "known_error": "In our tests of r²SCAN on insulators without moments, the highest optical frequency at Γ, without any longitudinal shift, was typically 1.3% from the measured one (91 crystals) and the entropy at 298 K 1.2% (62), with nine in ten within about 6 and 4%, but one soft polar mode was 30% too low. Those tests had phonopy's usual interpolation, and not this one, which hasn't been tested against measurement. It's least sure for the softest sound waves, which it can make too stiff or too soft, and so for the displacements, above all in layers, chains or molecules."}, "notes": ["The force constants are from frozen waves at 8 distinct wavevectors, on a superlattice that is at least 7 Å across. One further wave was calculated apart, and the interpolation doesn't use it.", "The LO–TO splitting is from Born charges and ε∞ found by perturbation theory with r²SCAN.", "The sums over the modes are given whether or not the crystal survives to each temperature, and leave out anharmonicity and thermal expansion.", "An instability between the calculated wavevectors could be missed, as could a weak one to a uniform strain.", "The Debye temperature is that of a Debye spectrum with the same mean frequency, and can lie far from the usual one, which rests on the sound waves.", "Wavevectors q are in the reciprocal axes of the conventional cell.", "The remaining notes are on the crystal's structure and ground state.", "The gap in r²SCAN+rVV10 is typically 20 to 30% too narrow, by our tests."], "caution": "Some of these results are doubtful; see the notes after them.", "structure": {"cell": {"a": 8.175, "b": 3.748, "c": 19.017, "beta": 94.06}, "sites": [["K", "4e", 0.153, 0.1825, 0.0962], ["C", "4e", 0.167, 0.229, 0.325], ["C", "4e", 0.2432, 0.5616, 0.9365], ["C", "4e", 0.2938, 0.0992, 0.3757], ["C", "4e", 0.4592, 0.1428, 0.3656], ["O", "4e", 0.0183, 0.1936, 0.3365], ["N", "4e", 0.1932, 0.6939, 0.9861], ["N", "4e", 0.2111, 0.117, 0.7655], ["N", "4e", 0.4038, 0.6873, 0.1459], ["H", "4e", 0.124, -0.0146, 0.7342], ["H", "4e", 0.3293, 0.0621, 0.758]], "relaxed_in": "r²SCAN+rVV10", "starting_structure": "a measured one from the Crystallography Open Database"}, "values": {"has_imaginary_modes": null, "highest_frequency_cm-1": 3626, "optical_frequencies_at_gamma_cm-1": [35, 48, 49, 53, 69, 71, 73, 76, 85, 86, 87, 91, 92, 100, 106, 106, 107, 109, 114, 114, 115, 119, 123, 126, 141, 141, 142, 143, 148, 152, 154, 156, 159, 167, 180, 182, 186, 188, 191, 196, 202, 210, 210, 224, 226, 230, 230, 234, 242, 416, 417, 438, 438, 481, 481, 495, 495, 500, 501, 511, 514, 522, 522, 530, 539, 564, 565, 565, 566, 576, 576, 588, 589, 632, 632, 633, 633, 707, 707, 722, 722, 751, 751, 751, 752, 755, 755, 797, 811, 1079, 1080, 1094, 1094, 1174, 1175, 1179, 1180, 1318, 1318, 1319, 1319, 1435, 1451, 1452, 1453, 1552, 1553, 1591, 1592, 1651, 1651, 1671, 1678, 2208, 2209, 2213, 2219, 2246, 2251, 2252, 2253, 3304, 3304, 3337, 3352, 3621, 3621, 3625, 3625], "frequencies_at_zone_boundary_cm-1": {"q = (0, 0, 1/2)": [19, 19, 24, 24, 39, 39, 62, 62, 74, 74, 80, 80, 86, 86, 98, 98, 100, 100, 104, 104, 113, 113, 115, 115, 121, 121, 131, 131, 145, 145, 146, 146, 155, 155, 163, 163, 174, 174, 186, 186, 192, 192, 198, 198, 210, 210, 225, 225, 232, 232, 242, 242, 416, 416, 438, 438, 481, 481, 495, 495, 501, 501, 514, 514, 522, 522, 539, 539, 565, 565, 566, 566, 576, 576, 589, 589, 632, 632, 633, 633, 707, 707, 722, 722, 751, 751, 752, 752, 755, 755, 811, 811, 1080, 1080, 1094, 1094, 1174, 1174, 1179, 1179, 1318, 1318, 1319, 1319, 1451, 1451, 1453, 1453, 1552, 1552, 1592, 1592, 1651, 1651, 1678, 1678, 2208, 2208, 2218, 2218, 2251, 2251, 2254, 2254, 3304, 3304, 3352, 3352, 3621, 3621, 3626, 3626], "q = (1/2, 0, 0)": [24, 35, 45, 48, 49, 52, 56, 69, 71, 71, 76, 77, 84, 84, 90, 92, 104, 106, 112, 116, 120, 123, 124, 126, 129, 129, 137, 140, 141, 142, 143, 151, 156, 159, 166, 172, 176, 177, 179, 182, 182, 190, 193, 196, 210, 211, 216, 224, 224, 225, 229, 230, 419, 419, 438, 439, 485, 487, 497, 497, 499, 499, 509, 510, 524, 524, 524, 526, 564, 564, 565, 565, 581, 581, 583, 584, 633, 633, 633, 633, 707, 708, 722, 723, 751, 751, 752, 753, 756, 757, 795, 797, 1087, 1089, 1094, 1094, 1176, 1176, 1179, 1179, 1318, 1318, 1319, 1319, 1427, 1433, 1462, 1467, 1562, 1571, 1588, 1596, 1655, 1656, 1673, 1682, 2205, 2208, 2227, 2230, 2247, 2247, 2252, 2254, 3304, 3304, 3344, 3345, 3624, 3624, 3626, 3626], "q = (1/2, 0, 1/2)": [31, 31, 43, 43, 56, 56, 62, 62, 64, 64, 80, 80, 84, 84, 94, 94, 105, 105, 110, 110, 122, 122, 126, 126, 128, 128, 137, 137, 142, 142, 150, 150, 155, 155, 170, 170, 175, 175, 182, 182, 185, 185, 196, 196, 207, 207, 222, 222, 225, 225, 229, 229, 419, 419, 438, 438, 486, 486, 497, 497, 499, 499, 510, 510, 524, 524, 525, 525, 564, 564, 565, 565, 581, 581, 583, 583, 633, 633, 633, 633, 707, 707, 722, 722, 751, 751, 753, 753, 756, 756, 797, 797, 1088, 1088, 1094, 1094, 1175, 1175, 1179, 1179, 1318, 1318, 1319, 1319, 1430, 1430, 1465, 1465, 1566, 1566, 1593, 1593, 1655, 1655, 1677, 1677, 2206, 2206, 2229, 2229, 2247, 2247, 2253, 2253, 3304, 3304, 3345, 3345, 3624, 3624, 3626, 3626], "q = (1/2, 1/2, 0)": [59, 59, 67, 67, 69, 69, 79, 79, 84, 84, 91, 91, 96, 96, 103, 103, 109, 109, 118, 118, 126, 126, 131, 131, 139, 139, 141, 141, 154, 154, 160, 160, 167, 167, 169, 169, 177, 177, 180, 180, 189, 189, 193, 193, 204, 204, 212, 212, 228, 228, 229, 229, 426, 426, 426, 426, 497, 497, 497, 497, 511, 511, 512, 512, 536, 536, 538, 538, 578, 578, 579, 579, 583, 583, 584, 584, 632, 632, 632, 632, 718, 718, 718, 718, 749, 749, 749, 749, 793, 793, 793, 793, 1088, 1088, 1088, 1088, 1178, 1178, 1178, 1178, 1318, 1318, 1318, 1318, 1433, 1433, 1435, 1435, 1564, 1564, 1565, 1565, 1646, 1646, 1646, 1646, 2193, 2193, 2198, 2198, 2245, 2245, 2245, 2245, 3318, 3318, 3318, 3318, 3623, 3623, 3623, 3623], "q = (1/2, 1/2, 1/2)": [63, 63, 65, 65, 70, 70, 75, 75, 84, 84, 91, 91, 99, 99, 104, 104, 114, 114, 115, 115, 126, 126, 130, 130, 138, 138, 141, 141, 156, 156, 161, 161, 167, 167, 168, 168, 179, 179, 179, 179, 190, 190, 191, 191, 205, 205, 211, 211, 228, 228, 230, 230, 426, 426, 426, 426, 497, 497, 497, 497, 511, 511, 512, 512, 537, 537, 537, 537, 578, 578, 579, 579, 583, 583, 584, 584, 632, 632, 632, 632, 718, 718, 718, 718, 749, 749, 749, 749, 793, 793, 793, 793, 1088, 1088, 1088, 1088, 1178, 1178, 1178, 1178, 1318, 1318, 1318, 1318, 1433, 1433, 1435, 1435, 1564, 1564, 1565, 1565, 1646, 1646, 1646, 1646, 2194, 2194, 2198, 2198, 2245, 2245, 2245, 2245, 3318, 3318, 3318, 3318, 3623, 3623, 3623, 3623], "q = (0, 1/2, 0)": [65, 65, 66, 66, 76, 76, 80, 80, 82, 82, 83, 83, 97, 97, 108, 108, 115, 115, 118, 118, 124, 124, 128, 128, 136, 136, 137, 137, 152, 152, 161, 161, 162, 162, 167, 167, 176, 176, 180, 180, 187, 187, 190, 190, 208, 208, 215, 215, 229, 229, 232, 232, 426, 426, 426, 426, 497, 497, 497, 497, 511, 511, 512, 512, 536, 536, 538, 538, 578, 578, 579, 579, 584, 584, 584, 584, 632, 632, 632, 632, 718, 718, 718, 718, 749, 749, 749, 749, 793, 793, 793, 793, 1087, 1087, 1088, 1088, 1178, 1178, 1178, 1178, 1318, 1318, 1318, 1318, 1432, 1432, 1434, 1434, 1562, 1562, 1562, 1562, 1647, 1647, 1648, 1648, 2194, 2194, 2197, 2197, 2244, 2244, 2246, 2246, 3318, 3318, 3318, 3318, 3623, 3623, 3623, 3623], "q = (0, 1/2, 1/2)": [66, 66, 67, 67, 76, 76, 77, 77, 82, 82, 85, 85, 101, 101, 106, 106, 112, 112, 120, 120, 125, 125, 127, 127, 136, 136, 136, 136, 152, 152, 159, 159, 165, 165, 169, 169, 172, 172, 179, 179, 188, 188, 190, 190, 209, 209, 215, 215, 229, 229, 232, 232, 426, 426, 426, 426, 497, 497, 497, 497, 511, 511, 512, 512, 537, 537, 537, 537, 578, 578, 579, 579, 584, 584, 584, 584, 632, 632, 632, 632, 718, 718, 718, 718, 749, 749, 749, 749, 793, 793, 793, 793, 1087, 1087, 1088, 1088, 1178, 1178, 1178, 1178, 1318, 1318, 1318, 1318, 1432, 1432, 1434, 1434, 1562, 1562, 1562, 1562, 1648, 1648, 1648, 1648, 2194, 2194, 2197, 2197, 2244, 2244, 2246, 2246, 3318, 3318, 3318, 3318, 3623, 3623, 3623, 3623]}, "dispersion_cm-1": {"(ζ, 0, 0)": {"ζ = 0": [0, 0, 0, 35, 48, 49, 53, 69, 71, 73, 76, 85, 86, 87, 91, 93, 100, "…", 3348, 3352, 3621, 3625, 3625, 3625], "ζ = 1/4*": [12, 23, 45, 45, 49, 50, 58, 65, 65, 76, 78, 83, 83, 85, 90, 94, "…", 3348, 3623, 3624, 3626, 3626], "ζ = 1/2": [24, 35, 45, 48, 49, 52, 56, 69, 71, 71, 76, 77, 84, 84, 90, "…", 3345, 3624, 3624, 3626, 3626]}, "(0, ζ, 0)": {"ζ = 0": [0, 0, 0, 35, 48, 49, 53, 69, 72, 73, 76, 85, 86, 87, 91, 92, 100, "…", 3337, 3352, 3621, 3621, 3625, 3625], "ζ = 1/4*": [33, 45, 49, 51, 59, 68, 73, 75, 77, 82, 83, 95, 98, 100, 102, "…", 3328, 3331, 3622, 3622, 3625, 3625], "ζ = 1/2": [65, 65, 66, 66, 76, 76, 80, 80, 82, 82, 83, 83, 97, 97, 108, 108, 115, 115, 118, 118, 124, 124, 128, 128, 136, 136, 137, 137, 152, 152, "…", 2244, 2244, 2245, 2245, 3318, 3318, 3318, 3318, 3623, 3623, 3623, 3623]}, "(0, 0, ζ)": {"ζ = 0": [0, 0, 0, 35, 48, 50, 53, 69, 71, 73, 76, 85, 86, 87, 91, 92, 100, "…", 3352, 3352, 3621, 3621, 3625, 3625], "ζ = 1/4*": [10, 12, 19, 29, 39, 51, 59, 63, 67, 76, 79, 83, 86, 86, 93, "…", 3352, 3352, 3621, 3621, 3625, 3625], "ζ = 1/2": [19, 19, 24, 24, 39, 39, 62, 62, 74, 74, 79, 79, 86, 86, 98, 98, 100, 100, 104, 104, 113, 113, 115, 115, 121, 121, 131, 131, 145, 145, "…", 2254, 2254, 3304, 3304, 3352, 3352, 3621, 3621, 3626, 3626]}}, "density_of_states": {"bin_width_cm-1": 200, "percent_of_modes": [33, 6, 18, 12, 0, 6, 3, 6, 3, 0, 1, 5, 0, 0, 0, 0, 3, 0, 3]}, "mean_frequency_cm-1": 831, "mean_frequency_by_element_cm-1": {"K": 125, "C": 856, "O": 487, "N": 563, "H": 1709}, "debye_temperature_of_the_mean_frequency_K": 1595, "widest_gap_cm-1": 1049, "branch_groups": [{"branches": 52, "range_cm-1": [0, 251], "kinetic_energy_percent": {"N": 41, "K": 23, "C": 22, "O": 12}}, {"branches": 4, "range_cm-1": [416, 442], "kinetic_energy_percent": {"C": 49, "N": 26, "O": 18}}, {"branches": 8, "range_cm-1": [481, 514], "kinetic_energy_percent": {"C": 39, "H": 25, "N": 22, "O": 14}}, {"branches": 4, "range_cm-1": [522, 541], "kinetic_energy_percent": {"C": 52, "H": 31, "N": 17}}, {"branches": 8, "range_cm-1": [564, 590], "kinetic_energy_percent": {"C": 63, "N": 17, "H": 11}}, {"branches": 4, "range_cm-1": [632, 633], "kinetic_energy_percent": {"C": 72, "N": 27}}, {"branches": 4, "range_cm-1": [707, 723], "kinetic_energy_percent": {"H": 38, "N": 28, "C": 24, "O": 10}}, {"branches": 8, "range_cm-1": [749, 813], "kinetic_energy_percent": {"C": 47, "H": 38}}, {"branches": 4, "range_cm-1": [1079, 1094], "kinetic_energy_percent": {"H": 57, "N": 21, "O": 19}}, {"branches": 4, "range_cm-1": [1174, 1180], "kinetic_energy_percent": {"C": 69, "N": 20}}, {"branches": 4, "range_cm-1": [1318, 1319], "kinetic_energy_percent": {"C": 77, "N": 19}}, {"branches": 4, "range_cm-1": [1427, 1467], "kinetic_energy_percent": {"C": 75, "H": 13, "N": 11}}, {"branches": 4, "range_cm-1": [1552, 1608], "kinetic_energy_percent": {"C": 55, "H": 24, "O": 20}}, {"branches": 4, "range_cm-1": [1646, 1693], "kinetic_energy_percent": {"H": 63, "C": 17, "N": 16}}, {"branches": 4, "range_cm-1": [2193, 2235], "kinetic_energy_percent": {"C": 65, "N": 35}}, {"branches": 4, "range_cm-1": [2244, 2255], "kinetic_energy_percent": {"C": 64, "N": 36}}, {"branches": 4, "range_cm-1": [3304, 3362], "kinetic_energy_percent": {"H": 94}}, {"branches": 4, "range_cm-1": [3621, 3626], "kinetic_energy_percent": {"H": 92}}], "zero_point_energy_meV_per_atom": 154.6, "vibrational_free_energy_meV_per_atom": {"50 K": 154, "100 K": 152, "200 K": 143, "298 K": 128, "600 K": 57, "1000 K": -82}, "vibrational_entropy_J_per_K_mol_atoms": {"50 K": 1.9, "100 K": 5.7, "200 K": 12.0, "298 K": 16.9, "600 K": 28.1, "1000 K": 38.2}, "isochoric_heat_capacity_J_per_K_mol_atoms": {"50 K": 3.6, "100 K": 7.2, "200 K": 11.1, "298 K": 13.7, "600 K": 18.3, "1000 K": 21.1}, "isochoric_specific_heat_at_298_K_J_per_g_K": 1.02, "mean_on_site_force_constant_N_per_m": {"K": 42, "C": 824, "O": 414, "N": 690, "H": 265}, "rms_displacement_along_one_axis_at_298_K_Å": null, "rms_displacement_along_one_axis_at_0_K_Å": null, "rms_displacement_by_axis_at_298_K_Å": null}, "ground_state": {"method": "r²SCAN+rVV10", "program": "dft", "energy_above_hull_meV_per_atom": 193, "magnetic_order": "none"}, "notes_on_the_results": {"notes": ["For the interpolation, each force constant, apart from the dipoles' part, which is summed by Ewald's method, is shared among its pair's periodic images, with weights that fall as the seventh power of their distance, and the shares are then adjusted to meet Born and Huang's conditions of rotational invariance and zero stress. That leaves the modes at the superlattice's own wavevectors as they were calculated.", "Calculated apart, the lowest mode is 7 cm⁻¹ at q = (1/6, 0, 0), where the interpolation gives 7.", "The mode of 19 cm⁻¹ at q = (0, 0, 1/2) is within the calculation's noise of zero, and so might be imaginary.", "The optical frequencies at Γ are without the shift of the longitudinal modes, which takes none above the highest.", "The zone's boundary is listed only where a wave doubles the cell. The softest mode there has 33% of its kinetic energy on C, 29% on N, 26% on K and 11% on O, and moves the atoms mostly along a.", "A mode at Γ or on the zone's boundary is too soft, beside the calculation's noise, to be sure of its frequency or that it's real, so the displacements are unsettled and may be far off, and the sums at 50 to 200 K are less sure than the rest.", "The dispersion's lines are in the reciprocal axes of the conventional cell, and run from Γ up to the wave that doubles the primitive cell. A point with * is interpolated, which is least sure for the lowest branches, and can make a real mode imaginary, or an imaginary one real. At ζ = 0 the longitudinal modes have their shift for that direction. On a superlattice under 10 Å across, a low mode with * can be off by half or more, as one was in our test of HfVGe. Only the lowest and the highest modes are listed, and … stands for the rest."]}, "run_times": {"this_property": ["r²SCAN+rVV10 single point, 333 runs: from 9 s (44 atoms, 32 k-points) to 3.0 min (264 atoms, 6 k-points) on 16 vCPUs, summing to 3.2 h.", "r²SCAN DFPT permittivity and Born charges with their ground state (44 atoms, 16 k-points, further k-points of its own for the field's response): 19 s on 16 vCPUs (AMD EPYC).", "phonopy, phonon spectrum and thermal properties from given force constants (44 atoms): 19 s on 4 vCPUs (AMD EPYC).", "phonopy, phonon spectrum and thermal properties from given force constants (44 atoms): 4.0 min on 1 vCPU (Intel Xeon).", "phonopy, phonon density of states from given force constants (44 atoms): 51 s on 1 vCPU (Intel Xeon).", "phonopy, phonon dispersion from given force constants (44 atoms): 5 s on 1 vCPU (Intel Xeon).", "Together these used 52 vCPU-hours."]}}